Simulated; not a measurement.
{"formula": "CaSO4", "space_group": "I4_1/a", "property": "electric field gradients and quadrupole couplings", "method": {"name": "r²SCAN", "program": "dft", "known_error": "In our tests on 74 crystals, 83 quadrupole couplings of various elements lay typically 10% from the measured ones, and within 25% four times in five, though small ones can be far off."}, "notes": ["The gradients are for atoms at rest. Vzz is the tensor's principal value of largest size. A coupling is the size of eQVzz/h, for the isotope's tabulated quadrupole moment Q (Stone, IAEA, INDC(NDS)-0833, 2021).", "The remaining notes are on the crystal's structure and ground state.", "The gap in r²SCAN is typically 20 to 30% too narrow, by our tests."], "values": {"sites": {"Ca": {"Vzz_1e21_V_per_m2": -0.028, "asymmetry": 0.0, "isotope": "43Ca", "quadrupole_coupling_size_MHz": 0.027, "highest_NQR_line_MHz": 0.006}, "S": {"Vzz_1e21_V_per_m2": 0.41, "asymmetry": 0.0, "isotope": "33S", "quadrupole_coupling_size_MHz": 0.68, "highest_NQR_line_MHz": 0.34}, "O": {"Vzz_1e21_V_per_m2": 14.2, "asymmetry": 0.18, "Vzz_axis": "towards a neighbouring S", "isotope": "17O", "quadrupole_coupling_size_MHz": 8.82, "highest_NQR_line_MHz": 2.63}}}, "structure": {"origin_choice": 2, "cell": {"a": 4.856, "c": 11.601}, "sites": [["Ca", "4a", 0, 0.25, 0.125], ["S", "4b", 0, 0.25, 0.625], ["O", "16f", 0.1071, 0.0197, 0.6958]], "relaxed_in": "r²SCAN", "starting_structure": "a calculated one from the Open Quantum Materials Database"}, "ground_state": {"method": "r²SCAN", "program": "dft", "energy_above_hull_meV_per_atom": 51, "magnetic_order": "none"}, "notes_on_the_results": {"notes": ["By Löwdin's projections, O's p orbital along the axis of Vzz holds 1.44 electrons, and the two across it 1.79 each on average. These counts move charge from anions to cations, so they compare only between sites with like neighbours, and to about 0.03 electron. In our tests such counts followed large changes of a gradient, but not always those of about 10%.", "The remaining notes are on the crystal's structure and ground state.", "The crystal lies 51 meV per atom above another structure of this formula, a measured one (COD 9017811) in space group Cmcm."]}, "run_times": {"this_property": ["r²SCAN single point with electric field gradients (12 atoms, 288 k-points): 15 s on 4 vCPUs (Intel Xeon).", "r²SCAN single point (12 atoms, 288 k-points): 20 s on 4 vCPUs (Intel Xeon).", "Together these used 2.3 vCPU-minutes."]}}